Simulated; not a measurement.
{"film": "amorphous ZrO₂", "guest": "Fe", "method": "Plane-wave PAW DFT in our DFT code, at Γ, in fixed periodic cells with one added atom of the guest. Many starts were proposed by a learned potential, and r²SCAN found every structure here, with a cutoff of 330 eV, coarse grids and a held total spin. Energies are single points at those structures, with a free spin and the program's search for lower electronic states, in r²SCAN, r²SCAN+rVV10 and PBEsol at 570 eV, and in HSE06 and DD-PBE0 at 510 eV. (The cutoffs are smooth, and the program's warnings quote their upper ends, 10% higher.) Another method may prefer another site, spin or path than r²SCAN's. DD-PBE0 is PBE0 with 1/ε∞ of exact exchange, here 0.22. A full shell with a wide gap was tested for a magnetic state only in r²SCAN. There is no spin–orbit coupling, and no thermal or zero-point term. A cell's highest filled and lowest empty Kohn–Sham levels are given where they lie at the guest, shifted for its images, which can put them outside the gap.", "cells": "The film is modelled by 6 periodic cells, with no surface, which were chosen from 12 for a low energy and a wide gap. First the learned potential PET-MAD-S 1.6 quenched them from the melt at a median rate of about 70 K/ps, with springs to keep hot anions from pairing. r²SCAN, in an earlier build of our DFT code, then aged each by keeping whichever of over 100 local disturbances lowered it, and r²SCAN+rVV10 relaxed it to zero stress. This record uses 3 of them.", "check_against_measurements": "We found no measured energy of solution or charge level to check these against. Ten ions' bonds in silica, two silicate glasses and As₂Se₃ were a mean of 3.7% from those in X-ray absorption, and mostly too long, which missed our mark of 3%. The measured ions have compensating charges nearby, which these lack, and six are in a glass of another composition.", "known_errors": "Cells scatter by a median 0.14 eV, and in 10 trials another seed's first search moved the stablest energy by a mean of 0.15 eV (each about 6% of a typical one), and at worst by 0.65 eV. In cells four times as large, 9 energies at charge +1 moved by a mean of 0.02 eV (about 1%), 16 at +2 by 0.10 eV (2%), and 10 at higher charges by 0.25 eV (5%), and at worst by 0.53 eV. About a tenth of charged sites have a potential that is centred away from the guest, and can be further off. VASP's r²SCAN, at the same structures, differed from 21 energies of solution by a mean of 0.04 eV (1.5%). A search twice as hard found a site over 0.1 eV lower for 16 of 81 charges, and ended that much higher for 3. Real films have rarer and deeper sites, and other defects, than a few small cells do, and their density may differ.", "film_alone": {"atoms_in_a_cell": {"O": 72, "Zr": 36}, "density_g_per_cm3": 5.51, "r²SCAN_permittivity_at_Γ_as_a_median_of_three_cells": {"static": 21.48, "optical": 4.61}, "gap_at_Γ_eV": {"r²SCAN": 4.1, "r²SCAN+rVV10": 4.09, "PBEsol": 3.59, "HSE06": 5.17, "DD-PBE0": 5.66}}, "definitions": "An energy of solution is that of moving one atom from its own crystal (ferromagnetic bcc Fe, relaxed in each semilocal method on a dense mesh), or from the vacuum, to the lowest site found in a cell. Any electrons go to or from the middle of that method's gap. A real contact sets another Fermi level, and each eV higher adds the charge × 1 eV, so a negative energy needn't mean that the metal dissolves. A charge is the whole cell's, and needn't be the guest's oxidation state. Its images are corrected by Kumagai and Oba's scheme. Charges from −1 to +3 were tried. A learned potential relaxed over 100 starts in a cell, in its voids and its bonds, and at each charge r²SCAN relaxed the lowest few and some others. In cell 1 r²SCAN also started from low sites found there for Cu, Au and Ru. In cell 2 r²SCAN also started from low sites found there for Mo, Sn and Ca. In cell 3 r²SCAN also started from low sites found there for Ti, Ga and Ir. The guest replaces no atom, so a slow reaction with the film could end lower. A charge has values only if r²SCAN leaves no loose electron, hole or spin in the film in at least half of the cells, though the film's own bonds may take up or give a pair of electrons. A level under 0 or over the gap lies in a band. Two of the film's atoms count as bonded up to 0.33 Å over their covalent radii's sum, unless both are Si, Ge, B or P and they share two or more N, O or C neighbours. A bond is listed as broken or made only if their distance also changes by over 0.5 Å, and a metal's contacts with metals, Si or Ge aren't listed.", "stablest_charge_at_mid-gap": {"r²SCAN": "+2", "r²SCAN+rVV10": "+2", "PBEsol": "+2", "HSE06": "+2", "DD-PBE0": "+2"}, "its_mean_energy_of_solution_eV": {"from_its_crystal": {"r²SCAN": -0.85, "r²SCAN+rVV10": -0.98, "PBEsol": 0.07}, "from_the_free_atom": {"r²SCAN": -5.47, "r²SCAN+rVV10": -5.86, "PBEsol": -5.58, "HSE06": -5.3, "DD-PBE0": -5.27}}, "references'_moments_μB": {"the_free_atom": 4.0, "an_atom_of_its_crystal": {"r²SCAN": 2.6, "r²SCAN+rVV10": 2.6, "PBEsol": 2.1}}, "mean_charge_levels_over_the_valence_edge_eV": {"r²SCAN": {"+3/+2": 1.97, "+2/+1": 3.23}, "r²SCAN+rVV10": {"+3/+2": 1.97, "+2/+1": 3.21}, "PBEsol": {"+3/+2": 1.64, "+2/+1": 2.66}, "HSE06": {"+3/+2": 2.38, "+2/+1": 4.3}, "DD-PBE0": {"+3/+2": 2.62, "+2/+1": 4.44}}, "methods_agree_on": {"the_stablest_charge": true, "the_sign_from_its_crystal": false, "the_sign_from_the_free_atom": true}, "by_charge": {"+1": {"mean_from_its_crystal_eV": {"r²SCAN": 0.33, "r²SCAN+rVV10": 0.2, "PBEsol": 0.94}, "mean_from_the_free_atom_eV": {"r²SCAN": -4.3, "r²SCAN+rVV10": -4.69, "PBEsol": -4.72, "HSE06": -3.59, "DD-PBE0": -3.65}, "r²SCAN_lowest_sites": {"cell 1": {"from_its_crystal_eV": 0.6, "charge_correction_in_that_eV": 0.1, "film's_bonds_changed": "none", "neighbours_Å": "O 2.05, O 2.05, O 2.12, O 2.20, O 2.41", "guest's_Bader_charge_e": 1.05, "cell's_moment_μB": 3.0, "guest's_Hirshfeld_moment_μB": 3.07, "highest_filled_level": {"over_the_film's_valence_edge_eV": 3.2, "share_on_the_guest": 0.72}, "atoms_within_3.6_Å_of_the_guest_xyz": "O 1.28 -1.23 1.02; O -0.77 1.74 -0.76; O -1.49 -1.51 0.01; O -0.21 -0.25 -2.18; O -1.54 0.70 1.72; O 2.01 1.25 1.37; Zr 2.84 -0.18 0.02; Zr 0.04 -3.06 0.32; O 2.33 1.58 -1.28; Zr -2.21 0.56 -2.22; O 0.74 -2.76 -1.63; Zr -2.41 -1.21 1.94; Zr -1.98 2.58 0.74; O 2.71 -0.94 -1.85; Zr 0.82 3.12 -1.13; Zr 1.94 -0.26 2.90; Zr 1.67 0.53 -3.03; O -3.27 1.33 -0.54"}, "cell 2": {"from_its_crystal_eV": 0.18, "charge_correction_in_that_eV": 0.11, "film's_bonds_changed": "none", "neighbours_Å": "O 1.91, O 1.91, O 2.12", "guest's_Bader_charge_e": 0.96, "cell's_moment_μB": 3.0, "guest's_Hirshfeld_moment_μB": 3.07, "highest_filled_level": {"over_the_film's_valence_edge_eV": 2.49, "share_on_the_guest": 0.75}, "atoms_within_3.6_Å_of_the_guest_xyz": "O -1.07 -0.85 -1.32; O 0.93 -0.26 1.65; O -0.45 2.06 0.19; O 2.79 -0.08 -0.57; O -2.92 0.10 0.68; Zr 0.35 -2.22 1.99; Zr -2.30 -1.98 0.03; Zr -2.00 1.82 1.48; O 1.14 -0.23 -2.96; Zr 2.94 0.03 1.48; O 1.64 2.34 -1.80; O -1.60 -1.64 2.52; O -0.51 -3.35 0.44; Zr -0.94 -0.42 -3.30; O 1.39 -2.68 -1.89"}, "cell 3": {"from_its_crystal_eV": 0.21, "film's_bonds_changed": {"broken": {"Zr–O": 12}, "made": {"Zr–O": 11}}, "neighbours_Å": "O 2.03, O 2.13, O 2.15, O 2.16, O 2.43", "guest's_Bader_charge_e": 1.07, "cell's_moment_μB": 3.0, "guest's_Hirshfeld_moment_μB": 3.16, "highest_filled_level": {"over_the_film's_valence_edge_eV": 2.87, "share_on_the_guest": 0.66}, "atoms_within_3.6_Å_of_the_guest_xyz": "O 1.72 -0.86 -0.64; O 1.04 0.25 1.84; O -0.08 0.30 -2.12; O -0.86 -1.57 1.20; O -1.54 1.15 1.50; O 0.47 2.65 -0.51; Zr -1.26 2.02 -1.57; Zr 0.68 -1.74 -2.17; Zr 0.73 -1.67 2.72; O -2.97 0.82 -1.19; Zr -2.51 -0.50 2.21; Zr -0.08 1.54 3.12; Zr -1.46 -3.25 0.11; O -2.56 -2.22 -1.19"}}}, "+2": {"mean_from_its_crystal_eV": {"r²SCAN": -0.85, "r²SCAN+rVV10": -0.98, "PBEsol": 0.07}, "mean_from_the_free_atom_eV": {"r²SCAN": -5.47, "r²SCAN+rVV10": -5.86, "PBEsol": -5.58, "HSE06": -5.3, "DD-PBE0": -5.27}, "r²SCAN_lowest_sites": {"cell 1": {"from_its_crystal_eV": -0.57, "charge_correction_in_that_eV": 0.33, "film's_bonds_changed": {"broken": {"Zr–O": 1}}, "neighbours_Å": "O 1.91, O 2.02, O 2.04, O 2.13, O 2.38", "guest's_Bader_charge_e": 1.41, "cell's_moment_μB": 4.0, "guest's_Hirshfeld_moment_μB": 3.56, "highest_filled_level": {"over_the_film's_valence_edge_eV": 1.77, "share_on_the_guest": 0.78}, "lowest_empty_level": {"over_the_film's_valence_edge_eV": 3.27, "share_on_the_guest": 0.7}, "atoms_within_3.6_Å_of_the_guest_xyz": "O -0.50 1.76 -0.52; O 1.32 -1.17 1.00; O -1.38 -1.50 0.07; O -0.20 -0.22 -2.11; O -1.42 0.69 1.79; O 2.12 1.23 1.41; Zr 3.00 -0.18 0.10; O 2.43 1.57 -1.19; Zr 0.11 -3.10 0.41; Zr -2.25 0.52 -2.26; O 0.80 -2.72 -1.54; Zr -2.32 -1.20 2.01; Zr -1.86 2.62 0.82; O -3.11 1.31 -0.48; O 2.77 -0.91 -1.77; Zr 0.95 3.17 -1.05; Zr 1.74 0.56 -2.96; Zr 2.02 -0.23 2.97"}, "cell 2": {"from_its_crystal_eV": -1.0, "charge_correction_in_that_eV": 0.27, "film's_bonds_changed": {"broken": {"Zr–O": 5}, "made": {"Zr–O": 5}}, "neighbours_Å": "O 1.91, O 2.08, O 2.17, O 2.19, O 2.42, O 2.42", "guest's_Bader_charge_e": 1.47, "cell's_moment_μB": 4.0, "guest's_Hirshfeld_moment_μB": 3.6, "highest_filled_level": {"over_the_film's_valence_edge_eV": 2.54, "share_on_the_guest": 0.87}, "atoms_within_3.6_Å_of_the_guest_xyz": "O -1.36 -0.02 -1.34; O 0.87 1.05 1.57; O 1.36 -1.54 -0.68; O -0.70 -1.76 1.09; O 0.73 1.99 -1.16; O -1.74 1.49 0.77; Zr 1.25 2.93 0.49; Zr -2.32 1.91 -1.26; Zr 0.43 -3.23 0.31; Zr -0.92 1.58 2.73"}, "cell 3": {"from_its_crystal_eV": -0.98, "charge_correction_in_that_eV": 0.14, "film's_bonds_changed": {"broken": {"Zr–O": 11}, "made": {"Zr–O": 11}}, "neighbours_Å": "O 1.89, O 1.95, O 1.96, O 2.18", "guest's_Bader_charge_e": 1.4, "cell's_moment_μB": 4.0, "guest's_Hirshfeld_moment_μB": 3.54, "highest_filled_level": {"over_the_film's_valence_edge_eV": 1.79, "share_on_the_guest": 0.83}, "lowest_empty_level": {"over_the_film's_valence_edge_eV": 3.37, "share_on_the_guest": 0.66}, "atoms_within_3.6_Å_of_the_guest_xyz": "O 0.90 -1.58 -0.52; O 0.26 -0.38 1.90; O -0.32 1.89 -0.43; O -0.91 -0.37 -1.95; O -2.36 0.52 1.64; O 1.64 0.83 -2.28; Zr -2.16 1.37 -1.52; O 2.47 1.47 0.93; Zr 1.75 2.36 -0.83; Zr -0.14 -2.43 -2.09; O -1.71 -2.42 1.42; Zr 2.30 0.21 2.58; Zr -0.89 0.87 3.24"}}}, "+3": {"mean_from_its_crystal_eV": {"r²SCAN": -0.77, "r²SCAN+rVV10": -0.91, "PBEsol": 0.23}, "mean_from_the_free_atom_eV": {"r²SCAN": -5.39, "r²SCAN+rVV10": -5.79, "PBEsol": -5.43, "HSE06": -5.09, "DD-PBE0": -5.06}, "r²SCAN_lowest_sites": {"cell 1": {"from_its_crystal_eV": -0.24, "charge_correction_in_that_eV": 0.74, "film's_bonds_changed": {"broken": {"Zr–O": 1}}, "neighbours_Å": "O 1.85, O 1.91, O 1.94, O 2.07, O 2.16", "guest's_Bader_charge_e": 1.8, "cell's_moment_μB": 5.0, "guest's_Hirshfeld_moment_μB": 4.03, "highest_filled_level": {"over_the_film's_valence_edge_eV": -0.34, "share_on_the_guest": 0.28}, "lowest_empty_level": {"over_the_film's_valence_edge_eV": 1.72, "share_on_the_guest": 0.81}, "atoms_within_3.6_Å_of_the_guest_xyz": "O -0.11 1.80 -0.39; O -1.24 -1.46 0.03; O 1.42 -1.04 0.80; O -0.10 -0.19 -2.06; O -1.18 0.67 1.68; O 2.40 1.26 1.37; Zr 0.29 -3.08 0.34; O -2.79 1.35 -0.56; Zr -2.17 -1.20 1.99; Zr -1.60 2.69 0.75; Zr -2.13 0.52 -2.40; Zr 3.26 -0.15 0.05; O 0.97 -2.69 -1.62; O 2.63 1.58 -1.23; O 2.94 -0.88 -1.82"}, "cell 2": {"from_its_crystal_eV": -0.99, "charge_correction_in_that_eV": 0.64, "film's_bonds_changed": {"broken": {"Zr–O": 4}, "made": {"Zr–O": 5}}, "neighbours_Å": "O 1.86, O 2.04, O 2.07, O 2.08, O 2.18, O 2.37", "guest's_Bader_charge_e": 1.88, "cell's_moment_μB": 5.0, "guest's_Hirshfeld_moment_μB": 4.12, "highest_filled_level": {"over_the_film's_valence_edge_eV": -0.17, "share_on_the_guest": 0.28}, "lowest_empty_level": {"over_the_film's_valence_edge_eV": 1.92, "share_on_the_guest": 0.84}, "atoms_within_3.6_Å_of_the_guest_xyz": "O -1.38 -0.12 -1.24; O 1.25 -1.51 -0.58; O 0.80 0.94 1.66; O 0.64 1.75 -0.93; O -0.74 -1.69 1.17; O -1.76 1.34 0.86; Zr 1.21 2.87 0.64; Zr -2.40 1.83 -1.14; Zr 0.35 -3.25 0.44; Zr -0.98 1.50 2.84"}, "cell 3": {"from_its_crystal_eV": -1.07, "charge_correction_in_that_eV": 0.28, "film's_bonds_changed": {"broken": {"Zr–O": 25}, "made": {"Zr–O": 23}}, "neighbours_Å": "O 1.88, O 1.94, O 2.01, O 2.01, O 2.21", "guest's_Bader_charge_e": 1.81, "cell's_moment_μB": 5.0, "guest's_Hirshfeld_moment_μB": 4.05, "lowest_empty_level": {"over_the_film's_valence_edge_eV": 2.02, "share_on_the_guest": 0.81}, "atoms_within_3.6_Å_of_the_guest_xyz": "O -1.38 -0.63 -1.11; O -0.21 -0.14 1.92; O 0.91 1.06 -1.44; O 1.29 -1.35 -0.76; O -1.04 1.94 -0.06; O 1.73 1.79 1.19; Zr 0.91 2.80 -0.38; Zr -0.43 -2.31 -2.02; Zr -2.54 1.24 -1.37; Zr 2.47 -0.01 -2.16; Zr 1.62 0.51 2.84; O 2.71 -0.89 1.74; O 0.64 -3.16 1.42; O -1.88 -2.58 1.58"}}}}, "charges_with_no_value": {"−1": "In r²SCAN an electron lies in the film, away from the guest, in most or all of the cells.", "0": "In r²SCAN an electron lies in the film, away from the guest, in most or all of the cells."}, "run_times": ["the guest's starting places, by geometry alone, 3 runs: 5 to 6 s each on 4 vCPUs (AMD EPYC 9755).", "relaxations with a learned potential, and not DFT, 30 runs (109 atoms): 5 to 17 s each on one shared H100.", "relaxations at each charge, in r²SCAN at the searches' cutoff, in our DFT code, 3 runs (109 atoms): 227 to 299 s each on one H100.", "relaxations at each charge, in r²SCAN at the searches' cutoff, in our DFT code, 10 runs (109 atoms): 705 to 3,223 s each on 4 vCPUs (AMD EPYC 9755).", "single points in r²SCAN, then r²SCAN+rVV10, then PBEsol, with the search for lower states, in our DFT code, 12 runs (108 to 109 atoms): 92 to 583 s each on 8 vCPUs (AMD EPYC, AMD EPYC 9755).", "single points in HSE06, then DD-PBE0, with the search for lower states, in our DFT code, 3 runs (108 atoms): 14 to 18 s each on one H200.", "relaxations of the film with the guest taken out, in r²SCAN at the searches' cutoff, in our DFT code, 7 runs (108 atoms): 129 to 316 s each on 4 vCPUs (AMD EPYC 9755).", "single points in HSE06, then DD-PBE0, with the search for lower states, in our DFT code, 8 runs (109 atoms): 27 to 42 s each on one H100.", "single points in r²SCAN, with the search for lower states, in our DFT code, 6 runs (108 atoms): 66 to 347 s each on 8 vCPUs (AMD EPYC 9755).", "single points in HSE06, then DD-PBE0, with the search for lower states, in our DFT code (109 atoms): 2,584 s on 16 vCPUs (Intel Xeon Platinum 8259CL).", "the free atom in r²SCAN, in our DFT code (1 atoms): 56 s on 8 vCPUs (AMD EPYC).", "the free atom in r²SCAN+rVV10, in our DFT code (1 atoms): 90 s on 8 vCPUs (AMD EPYC).", "the free atom in PBEsol, in our DFT code (1 atoms): 75 s on 8 vCPUs (AMD EPYC).", "the free atom in HSE06, in our DFT code (1 atoms): 60 s on 8 vCPUs (AMD EPYC).", "the free atom in DD-PBE0, in our DFT code (1 atoms): 130 s on 8 vCPUs (AMD EPYC 9755).", "the guest's own crystal, relaxed in r²SCAN, in our DFT code (1 atoms): 8 s on 8 vCPUs (AMD EPYC).", "the guest's own crystal, relaxed in r²SCAN+rVV10, in our DFT code (1 atoms): 10 s on 8 vCPUs (AMD EPYC).", "the guest's own crystal, relaxed in PBEsol, in our DFT code (1 atoms): 7 s on 8 vCPUs (AMD EPYC)."]}